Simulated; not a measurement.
{"material": "amorphous Hf₄₆La₃₉Zr₁₅ oxide", "nominal_atomic_percent": {"Hf": 16.4, "La": 13.9, "O": 64.35, "Zr": 5.35}, "how_its_cells_were_made": "The learned potential PET-MAD-S 1.6 cooled 6 melts of about 100 atoms (starting temperature 4400 to 4500 K) at 96 to 99 K/ps, with its pressure corrected to DFT's, to 45% of their starting temperature, and then to 300 K in a few ps. VASP, in r²SCAN+rVV10 without spin, then relaxed each glass's atoms and volume at 0 K. Springs kept the hot anions from pairing. So fast a quench leaves more disorder than a real glass has, and the composition may really crystallise or unmix.", "cell": "Number 3 of 6. One cell's values scatter about the glass's.", "atoms_in_the_cell": {"Hf": 16, "La": 14, "O": 65, "Zr": 6}, "structure": {"method": "A learned potential's quench, last relaxed in r²SCAN+rVV10 by our DFT code.", "cubic_cell_side_angstrom": 11.134, "positions_angstrom": {"Hf": [[10.53, 3.3, 7.08], [1.79, 1.86, 5.4], [5.62, 6.18, 3.85], [8.31, 5.24, 2.05], [2.17, 9.15, 9.15], [2.65, 9.44, 0.91], [1.65, 8.22, 6.37], [4.19, 11.09, 7.54], [0.6, 5.4, 9.14], [9.41, 8.68, 6.94], [7.69, 9.96, 9.61], [5.65, 3.41, 1.06], [10.67, 10.73, 0.28], [2.48, 7.27, 3.39], [11.11, 0.19, 7.65], [8.06, 6.33, 9.6]], "La": [[5.64, 7.49, 0.7], [4.96, 2.31, 4.8], [5.69, 3.57, 8.28], [8.4, 8.54, 3.68], [10.82, 7.09, 0.78], [0.42, 10.33, 3.73], [7.9, 0.85, 2.23], [10.76, 5.61, 4.69], [5.74, 7.92, 7.22], [8.72, 2.77, 10.33], [4.85, 9.81, 3.82], [7.67, 0.34, 6.09], [10.82, 2.99, 2.3], [2.11, 1.99, 9.6]], "O": [[2.05, 6.47, 5.34], [7.66, 5.9, 4.09], [9.61, 10.06, 5.42], [10.81, 3.63, 9.15], [1.09, 1.49, 3.42], [6.83, 2.62, 6.63], [7.71, 3.29, 1.39], [0.93, 9.14, 10.74], [6.04, 10.07, 8.23], [6.23, 9.63, 11.07], [9.23, 4.09, 3.55], [5.74, 4.57, 5.11], [1.02, 2.08, 7.38], [6.21, 3.09, 10.37], [3.38, 7.86, 10.5], [3.56, 1.63, 6.62], [3.39, 9.04, 7.36], [5.85, 1.38, 1.48], [2.13, 11.07, 8.32], [4.23, 4.96, 0.1], [1.66, 3.02, 1.08], [1.25, 5.67, 2.64], [1.23, 8.39, 2.2], [0.63, 5.09, 7.11], [1.98, 7.03, 8.31], [10.14, 6.5, 9.54], [3.73, 1.85, 0.15], [3.82, 5.84, 2.87], [11.09, 0.63, 9.68], [4.74, 7.56, 5.0], [9.9, 4.68, 0.83], [2.27, 8.95, 4.63], [9.08, 10.37, 8.0], [3.96, 3.22, 2.41], [6.21, 5.23, 1.98], [0.42, 9.2, 7.78], [4.71, 1.28, 8.96], [3.76, 8.29, 2.16], [0.99, 0.04, 5.83], [2.61, 4.33, 8.76], [9.69, 6.76, 2.72], [5.31, 10.97, 5.85], [7.09, 10.5, 3.8], [9.8, 10.17, 2.22], [9.87, 1.4, 0.87], [9.59, 1.57, 7.1], [7.4, 0.7, 10.21], [10.84, 7.72, 5.76], [9.17, 4.61, 6.28], [9.27, 9.48, 10.76], [7.72, 8.3, 5.95], [1.38, 11.07, 1.31], [5.85, 6.56, 9.53], [6.33, 7.91, 2.86], [3.39, 0.87, 3.98], [0.21, 3.24, 5.18], [3.46, 10.32, 10.29], [3.96, 10.8, 1.66], [4.36, 5.77, 7.57], [7.89, 4.54, 8.89], [7.46, 2.12, 4.2], [2.94, 3.68, 5.33], [8.0, 6.63, 0.42], [1.65, 5.71, 10.88], [8.02, 8.0, 8.49]], "Zr": [[2.68, 4.71, 1.47], [5.19, 0.42, 10.84], [7.74, 3.96, 5.07], [3.66, 6.07, 9.58], [2.67, 5.03, 6.68], [2.86, 1.41, 2.05]]}}, "density": {"method": "The volume that VASP's r²SCAN+rVV10 gave after the learned potential's quench.", "known_error": "It was 4% from the measured density (root mean square) in 45 oxide glasses and dense films.", "g_per_cm3": 7.68}, "thermal_conductivity": {"method": "Calculated by the harmonic theory of Allen and Feldman, in r²SCAN+rVV10 without spin, by our plane-wave PAW DFT code. That relaxed the cell's atoms again at its volume, to 0.003 eV/Å, and found its force constants by perturbation theory, at 500 eV and Γ. They were interpolated to 4×4×4 wavevectors, with the long-ranged forces of the Born charges. A mode's diffusivity sums its couplings to the others by the heat flux, and we gave that sum's delta function a Gaussian's standard deviation of 1 meV, which is four spacings of the lower half of the modes. The modes have Bose–Einstein statistics, and the structure is frozen at every temperature. Anharmonicity, the long free paths of sound waves, any electrons' heat and a film's interfaces are left out.", "known_error": "It usually reads low, and it failed its check on films. For about 55 bulk oxide glasses at room temperature, it gave a median 0.8 of the measured value, and 0.65 to 1.1 for eight in ten. About a quarter of those were measured as diffusivities, which we multiplied by our own heat capacities. For 19 oxide and nitride films the median was 0.8 too, but that range was 0.5 to 1.6, and it predicted the changes between one laboratory's films no better than assuming none. In–Zn and In–Ga–Zn oxides read 0.45 to 0.75, and no oxide of Hf or Zr could be checked. Other temperatures are nearly unchecked, and the cold values can be much lower still, as Si₃N₄'s was at 100 K.", "at_300_k_w_per_m_k": 0.812, "along_x_y_and_z_at_300_k_w_per_m_k": [0.848, 0.772, 0.817], "by_temperature_w_per_m_k": {"100 K": 0.411, "150 K": 0.566, "200 K": 0.679, "250 K": 0.758, "300 K": 0.812, "400 K": 0.878, "500 K": 0.914, "600 K": 0.935}}, "dielectric_response": {"method": "Perturbation theory in r²SCAN+rVV10 by our DFT code, on a shifted 2×2×2 mesh, with the ions' part from the harmonic modes at Γ. One soft mode can dominate that part in a cell.", "known_error": "These weren't themselves checked against measurements. In 356 oxide cells both constants were a median 2% above those of a method in VASP, whose static constant erred by about 25% against measured oxides. That one was 1.6 to 1.8 times too high for five of nine films with much La or Zr, and only 0.4 to 0.6 of the four highest measured constants, those of Nb₂O₅, SrTa₂O₆, LaLuO₃ and a bismuth borate.", "electronic_dielectric_constant": 4.45, "static_dielectric_constant": 22.1, "mean_born_charges_e": {"Hf": 4.85, "La": 4.23, "O": -2.56, "Zr": 4.87}}, "run_times": ["r²SCAN+rVV10 relaxation, perturbation theory with a field and Allen–Feldman sums in our DFT code (101 atoms): 745 s on 16 vCPUs (AMD EPYC)."]}